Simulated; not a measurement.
{"formula": "SrRh", "space_group": "P6_3/mmc", "property": "optical response and colour of a metal", "method": {"name": "r²SCAN", "program": "dft", "known_error": "In our tests on 21 metals, its reflectance near 633 nm missed the measured one by 4 percentage points in the median, but by 19 to 28 in copper, TiN and AuAl₂, and in an earlier test by 38 in VN."}, "notes": ["The spectrum is that of independent particles, without local fields or spin–orbit coupling. The free electrons' damping isn't calculated, but taken as 0.1 eV. The transitions between bands are smeared by 0.1 eV, and their lifetimes, which would smooth peaks and dips, are left out.", "The lowest plasmon is taken as the first energy at which ε₁ rises through zero with an ε₂ under 2, or under 5 if that zero is sharp. The strongest peak of energy loss can lie far higher. Over 8 eV ε₁ often grazes zero, so the plasmon can be many eV wide, and another zero could have counted. Its energy hasn't been tested against measurement."], "caution": "Some of these results are doubtful; see the notes after them.", "structure": {"cell": {"a": 5.108, "c": 4.838}, "sites": [["Sr", "2c", "1/3", "2/3", 0.25], ["Rh", "2a", 0, 0, 0]], "relaxed_in": "r²SCAN", "starting_structure": "a calculated one from the Alexandria database"}, "values": {"unscreened_plasma_energy_of_free_electrons_eV": 4.87, "least_unscreened_plasma_energy_over_polarisations_eV": 1.55, "polarisation_of_plasmon_and_onset": "along c", "lowest_plasmon_eV": 8.42, "interband_onset_eV": 0.45, "reflectance_percent": {"450 nm": 54, "550 nm": 50, "633 nm": 49, "650 nm": 49}, "permittivity_at_633_nm": {"ε1": -2.8, "ε2": 7.6}, "interband_ε2": {"0.5 eV": 6.5, "0.75 eV": 12, "1 eV": 14, "1.25 eV": 14, "1.5 eV": 13, "2 eV": 6.9, "3 eV": 9.4, "5 eV": 4.1}, "plasmonic_quality_−ε1/ε2_at_633_nm": 0.37, "colour_CIELAB": {"L*": 76, "a*": 1, "b*": -3, "C*": 4}, "sunlight_absorbed_by_an_opaque_piece_percent": 49, "daylight_through_a_10_nm_film_percent": 38, "width_of_hyperbolic_range_eV": 0.75, "absorption_of_a_small_sphere_in_water_um2_per_um3": {"400 to 700 nm": 13, "700 to 1350 nm": 4.2}, "mean_interband_ε2_from_800_to_2500_nm": 13}, "ground_state": {"method": "r²SCAN", "program": "dft", "energy_above_hull_meV_per_atom": 4, "magnetic_order": "none"}, "notes_on_the_results": {"notes": ["A reflectance is a flat surface's at normal incidence, and the colour is that of its mirror reflection in daylight. They and ε are means over polarisations. The film is free-standing, and the sunlight is AM1.5G. The sphere is far smaller than the wavelength, and a value for a range is a mean over photon energy.", "The crystal is so anisotropic that the film is calculated from the whole tensor of ε, and not from its mean. The film's value is the daylight that passes through flat grains which are much wider than the wavelength, averaged over all their orientations, for unpolarised light that falls face on. A single crystal 10 nm thick would pass 32 to 49%, depending on its orientation. A film whose grains are far smaller than its thickness would pass 38%, by Bruggeman's effective medium. We haven't tested either model of the grains against a measured film, and grains of a size between them can give a value outside both.", "The free electrons' plasma energy is 4.87 eV (1.5 across c and 8.1 along c). The plasmon is given for light polarised along c, where the crystal conducts best. With the transitions between bands, the lowest plasmon lies at 8.42 eV, where that polarisation's ε₁ rises through zero and ε₂, with the free electrons' part, is 0.63.", "Up to 8 eV, the mean ε₂ of the transitions between bands has local peaks of 14 at 1.3 eV, 11 at 2.8 eV, 11 at 3.9 eV and 3.8 at 6.7 eV. For light polarised along c, the ε₂ of the transitions between bands first reaches 1 at 0.45 eV. A clear window, in which it stays under 1 just above the plasmon, is looked for only where the plasmon lies under 5 eV.", "At 633 nm, by axis, ε is 7.2 + 6.9i across c and −23 + 8.8i along c. Depending on the polarisation, it reflects 30% across c and 87% along c, a contrast of 56 points by the unrounded values.", "The absorption of a small sphere of it in water has no strong, clear peak between 0.5 and 5 eV, but rises to 121 μm² per μm³ by 5 eV. The sphere's plasmon needs ε₁ near −3.5 and a small ε₂.", "From 1.94 eV to 2.69 eV the crystal is hyperbolic: ε₁ is negative for one polarisation and positive for another, and in both larger in size than ε₂. The loss matters least at 2.48 eV, where ε is 10 + 7.1i across c and −12 + 4.4i along c. Its lower end is set by the positive ε₁, and just beyond it ε is 7.1 + 7.1i across c. Its upper end is set by the positive ε₁, and just beyond it ε is 12 + 12i across c. The next widest such range is from 0.89 to 1.48 eV.", "Its free electrons move almost only along one direction. Such a metal often opens a gap by a Peierls distortion, which needs a larger cell or less symmetry than the relaxation allows."]}, "run_times": {"this_property": ["r²SCAN single point with independent-particle optics (4 atoms, 9×9×9 k-mesh, 51 empty bands, k·p interpolation between the k-points): 10 min on 4 vCPUs (AMD EPYC)."]}}